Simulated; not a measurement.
{"formula": "Sr2MgSi2O7", "space_group": "P-42_1m", "property": "relaxed structure and ground state", "method": {"name": "LAK", "program": "VASP 6.6.1", "in_general": "The crystal is relaxed with density functional theory in VASP, a plane-wave PAW code, using LAK, a meta-GGA functional, with spin. DFT starts from a learned potential's guess (PET-MAD or PET-OMat) where that lies near the starting structure, and from the starting structure too where the guess goes far. A few collinear magnetic orders are tried wherever a moment survives, and the relaxation keeps the starting symmetry unless such an order lowers it. All this is at 0 K, for perfectly ordered crystals, without zero-point energy, spin–orbit coupling, a Hubbard U or long-range dispersion forces. VASP gives the energies, forces and stresses, and our own optimiser moves the atoms and the cell, with the stress corrected for the finite cutoff."}, "structure": {"cell": {"a": 8.033, "c": 5.19}, "sites": [["Sr", "4e", 0.1652, 0.6652, 0.4925], ["Mg", "2a", 0, 0, 0], ["Si", "4e", 0.3617, 0.8617, 0.0548], ["O", "2c", 0, 0.5, 0.8384], ["O", "4e", 0.3606, 0.8606, 0.746], ["O", "8f", 0.0788, 0.1906, 0.8047]], "relaxed_in": "LAK", "starting_structure": "a measured one from the Crystallography Open Database", "before_relaxation": {"space_group": "P-42_1m", "cell": {"a": 8.011, "c": 5.164}, "sites": [["Sr", "4e", 0.1659, 0.6659, 0.4926], ["Mg", "2a", 0, 0, 0], ["Si", "4e", 0.3647, 0.8647, 0.0542], ["O", "2c", 0, 0.5, 0.842], ["O", "4e", 0.3616, 0.8616, 0.7494], ["O", "8f", 0.0788, 0.1947, 0.8111]]}}, "values": {"volume_Å3_per_atom": 13.95, "density_g_per_cm3": 3.65, "formation_energy_eV_per_atom": -3.246, "band_gap_eV": 5.18, "least_direct_gap_eV": 5.46, "magnetic_order": "none"}, "measured": ["Measured at 293 K: a = 8.011 Å and c = 5.164 Å (Endo et al., Inorganic Chemistry, 2010; COD 4317123). The relaxed volume is 1.1% larger. In the measured cell, the relaxed fractional coordinates put every atom within 0.05 Å of its measured place."], "notes_on_the_results": {"notes": ["Relaxed Sr₂MgSi₂O₇: space group P-42_1m, 24 atoms in the primitive cell, 13.95 Å³ per atom, 3.65 g/cm³", "Neighbours: Sr has 8 O at 2.58 to 2.79 Å. Mg has 4 O at 1.94 Å [MgO₄ tetrahedron, angles 106 to 117°]. Si has 4 O (1 at 1.60, 2 at 1.63 and 1 at 1.67 Å) [SiO₄ tetrahedron, angles 103 to 116°]. O1 has 2 Si at 1.67 Å (141° apart) and 2 Sr at 2.60 Å. O2 has 1 Si at 1.60 Å and 3 Sr (1 at 2.58 and 2 at 2.75 Å). O3 has 1 Si at 1.63 Å, 1 Mg at 1.94 Å and 2 Sr at 2.58 and 2.79 Å. The shortest Mg–Si distance is 3.12 Å, Si–Si 3.14 Å, Sr–Si 3.18 Å, Sr–Sr 3.75 Å and Sr–Mg 3.94 Å.", "Formation energy: −3.246 eV per atom, from fcc Sr (space group Fm-3m), hcp Mg (space group P6_3/mmc), Si (space group Fd-3m) and O₂ molecules.", "Magnetism: no moments survive from a start with parallel spins.", "Band gap (LAK): 5.18 eV, indirect, from Z to Γ. The least direct gap is 5.46 eV, at Γ."]}, "run_times": {"this_calculation": ["VASP, LAK single point, 2 runs (24 atoms): 8.3 min (16 k-points, spin-polarised, light settings) and 10 min (72 k-points) on 4 vCPUs (AMD EPYC).", "The learned potential PET-OMat, finite-difference Hessian to precondition DFT's relaxation (24 atoms): 9 s on 4 vCPUs (Intel Xeon).", "VASP, LAK relaxation (24 atoms, 16 k-points, 3 steps): 2.8 min on 16 vCPUs (Intel Xeon).", "VASP, LAK single point with band energies (24 atoms, 24 k-points, bands at 51 k-points): 6.0 min on 16 vCPUs (Intel Xeon).", "Together these used 3.6 vCPU-hours."]}}